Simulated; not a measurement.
{"formula": "C8H9ClO2", "space_group": "Pnma", "property": "orbital make-up of the electronic states", "method": {"name": "r²SCAN+rVV10, with Löwdin's projections of the states", "program": "our DFT code", "known_error": "In our tests on 61 crystals, our DFT code and VASP agreed within 0.05 eV on a centre and 1 point on a share nine times in ten, but another choice of orbitals often changes a share by 10 to 60% of itself, and typically moves a centre by 0.1 eV, or by 0.3 for an early metal's d and 0.7 for a metal's p."}, "notes": ["Our DFT code projects the states on free atoms' orbitals, made orthogonal by Löwdin's method, and our own script averages over energy, so counts and shares are approximate.", "A shell's centre is the mean energy of the middle 80% of its filled states, over all its element's atoms, and its marks are the means around their 10% and 90% points. Its count includes its share of the bonds, so a formally empty shell has one too.", "What a shell has below the lowest energy that is counted, as in the 2s bands of N, O and F, is left out, so its count can be short.", "Energies are from the valence-band top, and states are counted down to −12 eV. A shell may have gaps between its marks, so its centre is a mean and needn't be a level. Weight in a distant band can pull a mark far out, and the centre too.", "The shares of the highest filled and the lowest empty state are means over any states that are degenerate with them. Those within 0.3 eV can differ, since a flatter band nearby can outweigh that state.", "The rest of the states lies in shells that aren't named, such as most elements' outer s, or in no orbital, as between the atoms.", "The remaining notes are on the crystal's structure and ground state.", "In a crystal of molecules, the gap in r²SCAN+rVV10 was typically 35 to 45% narrower than by G₀W₀ in our tests."], "values": {"filled_shells": {"C 2p": {"electrons_per_atom": 2.7, "centre_eV": -5.44, "lower_mark_eV": -9.1, "upper_mark_eV": -1.3}, "H 1s": {"electrons_per_atom": 0.6, "centre_eV": -5.77, "lower_mark_eV": -9.1, "upper_mark_eV": -3.2}, "O 2p": {"electrons_per_atom": 4.1, "centre_eV": -4.88, "lower_mark_eV": -8.4, "upper_mark_eV": -1.3}, "Cl 3p": {"electrons_per_atom": 5.1, "centre_eV": -3.68, "lower_mark_eV": -6.9, "upper_mark_eV": -1.9}}, "shares_within_0.3_eV_of_the_valence_band_top_percent": {"C 2p": 69, "O 2p": 26, "H 1s": 3, "the rest": 1}, "shares_within_0.3_eV_of_the_conduction_band_bottom_percent": {"C 2p": 81, "O 2p": 4, "Cl 3p": 3, "H 1s": 2, "the rest": 10}, "shares_of_the_highest_filled_state_percent": {"C 2p": 69, "O 2p": 27, "H 1s": 3, "the rest": 1}, "shares_of_the_lowest_empty_state_percent": {"C 2p": 81, "Cl 3p": 4, "O 2p": 3, "H 1s": 1, "the rest": 11}}, "structure": {"cell": {"a": 11.882, "b": 13.297, "c": 4.756}, "sites": [["C", "4c", 0.0804, 0.25, 0.1119], ["C", "4c", 0.4158, 0.25, 0.8026], ["C", "8d", 0.0411, 0.1587, 0.0134], ["C", "8d", 0.0416, 0.6599, 0.1953], ["C", "8d", 0.1614, 0.5618, 0.4907], ["H", "4c", 0.3533, 0.25, 0.9677], ["H", "8d", 0.0702, 0.0874, 0.0948], ["H", "8d", 0.1321, 0.5938, 0.689], ["H", "8d", 0.1781, 0.0182, 0.5177], ["H", "8d", 0.238, 0.6004, 0.4227], ["O", "8d", 0.0763, 0.5678, 0.2805], ["Cl", "4c", 0.1841, 0.25, 0.3722]], "relaxed_in": "r²SCAN+rVV10", "starting_structure": "a measured one from the Crystallography Open Database"}, "ground_state": {"method": "r²SCAN+rVV10", "program": "our DFT code", "energy_above_hull_meV_per_atom": 241, "magnetic_order": "none"}, "notes_on_the_results": {"notes": ["The remaining notes are on the crystal's structure and ground state.", "Its volume ends 5% smaller than in the measured structure from which it began. The calculation leaves out thermal and zero-point expansion."]}, "run_times": {"this_property": ["Our DFT code, r²SCAN+rVV10 single point with density of states (80 atoms, 54 k-points, 300-point k-mesh for the density of states): 91 s on 16 vCPUs (Intel Xeon)."]}}